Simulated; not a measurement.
{"formula": "SiPN3", "space_group": "P2_1", "property": "large polarons", "method": {"name": "r²SCAN, by Fröhlich's model and Feynman's solution of it, from the band masses, the Born charges and the vibrations at Γ", "program": "dft", "known_error": "In our tests on six simple semiconductors and halides, the electrons' coupling lay within 20% of the value that follows from measurements in five (listed by Devreese, arXiv:cond-mat/0004497) and was half of it in CuCl (whose measured phonon we took from memory), and holes, edges of d or f bands and compounds of Pb, Bi or Po weren't tested."}, "notes": ["Masses are in electron masses, at the polar phonons' energy from each band edge, and α is the Fröhlich coupling. The model leaves out short-range forces, which can trap a carrier whatever its α.", "Here k is in the reciprocal vectors of the cell that is given.", "The remaining notes are on the crystal's structure and ground state.", "The gap in r²SCAN is typically 20 to 30% too narrow, by our tests."], "structure": {"cell": {"a": 5.252, "b": 4.674, "c": 5.253, "beta": 119.66}, "sites": [["Si", "2a", 0.1746, 0, 0.1754], ["P", "2a", 0.4921, 0.4924, 0.1643], ["N", "2a", 0.1667, 0.3537, 0.0698], ["N", "2a", 0.273, 0.9318, 0.5176], ["N", "2a", 0.4145, 0.8385, 0.0685]], "relaxed_in": "r²SCAN", "starting_structure": "a calculated one from the Materials Project"}, "values": {"electron_frohlich_coupling": 1.35, "electron_polaron_binding_meV": 162, "electron_polaron_mass_m_e": null, "hole_frohlich_coupling": 1.99, "hole_polaron_binding_meV": 235, "hole_polaron_mass_m_e": 3.3, "mean_longitudinal_polar_phonon_meV": 117}, "ground_state": {"method": "r²SCAN", "program": "dft", "energy_above_hull_meV_per_atom": 10, "magnetic_order": "none"}, "notes_on_the_results": {"notes": ["ε∞ is 3.94 and ε₀ is 7.62, and 1/ε∞ − 1/ε₀, as a mean over directions, is 0.123. The longitudinal polar modes that screen most lie between 61 and 178 meV.", "Electrons, at the zone-boundary point k = (0, 0.5, 0): the conductivity mass is 0.71, and α uses ⟨√m⟩² = 1.0, over 2 bands. Summed over the polar modes, α is 1.35, and with a mean phonon of 118 meV the length √(ħ/2mω) is 5.6 Å. That is only a few atomic spacings, so the model's values are rough. The polaron is bound by 162 meV, and its mass is 0.97. With the band's anisotropy, the coupling adds to the polaron's mass, to first order, as α = 1.76 would in a round band. By direction and band, the masses run from about 0.22 to 4.2 or more, so one mass stands for them only roughly. The band is no ellipsoid, and by a rough estimate its warping could change the polaron's mass by over a fifth. So the polaron's mass counts as no value.", "Holes, at a point near k = (0, 0.31, 0): the conductivity mass is 2.1, and α uses ⟨√m⟩² = 2.1. Summed over the polar modes, α is 1.99, and with a mean phonon of 115 meV the length √(ħ/2mω) is 4.0 Å. The polaron is bound by 235 meV, and its mass is 3.3. With the band's anisotropy, the coupling adds to the polaron's mass, to first order, as α = 2.25 would in a round band. By direction and band, the masses run from about 0.99 to 5.4 or more, so one mass stands for them only roughly. So heavy a carrier, with so short a length, may really be a small polaron, which this model doesn't describe.", "Each band within 0.12 eV of an edge is calculated out to 0.4 Å⁻¹ from it, and interpolated smoothly between the calculated directions. The conductivity mass is from the carriers' mean squared speed in those bands, by Boltzmann's weights. Their kT is set to two fifths of the phonons' energy, so that a parabolic band's current would be carried at that energy.", "For the coupling and the range of masses, a band is taken as a parabola in each direction, which understates α and the polaron's mass where it flattens further out. Where it doesn't reach the phonons' energy, the parabola is fitted where it comes nearest to that, and is rough. In the coupling, a split-off band counts by its Boltzmann factor at 300 K, or is left out if it's over 0.04 eV away and flat in some direction. A polaron's mass is the conductivity mass times the factor that Feynman's whole solution gives for the ellipsoid that best fits its band."]}, "run_times": {"this_property": ["r²SCAN DFPT Γ-point phonons, permittivity and Born charges with their ground state (10 atoms, 96 k-points, further k-points of its own for the field's response): 18 s on 16 vCPUs (Intel Xeon).", "r²SCAN single point with band energies, 4 runs (10 atoms, 96 k-points): from 6 s (bands at 15 k-points) to 15 s (bands at 105 k-points) on 4 vCPUs (AMD EPYC), summing to 37 s.", "r²SCAN single point with band energies (10 atoms, 96 k-points, bands at 197 k-points): 8 s on 16 vCPUs (AMD EPYC).", "r²SCAN single point with band energies (10 atoms, 96 k-points, bands at 169 k-points): 22 s on 4 vCPUs (Intel Xeon).", "Together these used 11 vCPU-minutes."]}}